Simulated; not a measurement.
{"formula": "RbPbCrCl6", "space_group": "P312", "property": "Bader charges", "method": {"name": "r²SCAN+U+rVV10 (U = 1 eV on Cr), with Bader's analysis of the density", "program": "our DFT code", "known_error": "In our tests on over 100 crystals, our DFT code's and VASP's mean charges of an element differed by 0.01 e in the median, and by about 0.3 e at most, in perchlorates, where our DFT code's match a calculation with all the electrons."}, "notes": ["A Bader charge is not an oxidation state: in a salt it's usually smaller, and in an alloy it also counts how the atoms share the space.", "Our own script averages the atoms' charges, and gives any maximum of the density on a bond between two like atoms of a non-metal or metalloid to those atoms.", "The values leave out spin–orbit coupling.", "The remaining notes are on the crystal's structure and ground state.", "In our tests on five chlorides and bromides, the gap in r²SCAN with a U was up to 1.5 eV too narrow.", "r²SCAN+U+rVV10 can choose the wrong magnetic order, or give one to a crystal that really has none."], "values": {"mean_charges_e": {"Rb": 0.89, "Pb": 1.34, "Cr": 1.68, "Cl": -0.65}, "mean_basin_volumes_Å3": {"Rb": 28.6, "Pb": 24.8, "Cr": 9.2, "Cl": 33.2}}, "structure": {"cell": {"a": 6.954, "c": 6.675}, "sites": [["Rb", "1a", 0, 0, 0], ["Pb", "1d", "1/3", "2/3", 0.5], ["Cr", "1f", "2/3", "1/3", 0.5], ["Cl", "6l", 0.3952, 0.0551, 0.7093]], "relaxed_in": "r²SCAN+U+rVV10 (U = 1 eV on Cr)", "starting_structure": "a calculated one from the Alexandria database"}, "ground_state": {"method": "r²SCAN+U+rVV10", "program": "our DFT code", "energy_above_hull_meV_per_atom": 75, "magnetic_order": "antiferromagnetic"}, "notes_on_the_results": {"notes": ["The basins leave out 6% of the cell, where the density is under 0.001 electrons per bohr³."]}, "run_times": {"this_property": ["Our DFT code, r²SCAN+U+rVV10 single point with Bader charges (18 atoms, 96 k-points, spin-polarised): 2.1 min on 16 vCPUs (Intel Xeon)."]}}